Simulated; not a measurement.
{"formula": "Ag2SnSe2S", "space_group": "Cmc2_1", "property": "point defect", "of": {"defect": "S on Se's site"}, "method": {"name": "HSE06 supercell at one k-point, with the atoms held where r²SCAN+rVV10 left them after a search in PBEsol, and corrected for its size", "program": "VASP 6.6.1, with our DFT code for the band gap and the permittivities, and pydefect 0.10.1 for the correction", "known_error": "This sort of defect wasn't checked systematically, but donors' levels deeper than 0.1 eV were 0.3 eV from measured ones on average, and anion vacancies' 0.5 eV."}, "notes": ["VASP then ran HSE06 on one of the defect's structures and on the perfect cell, with the atoms held. Those are the states that were stable in r²SCAN or might become so, and the hybrid hasn't tested any other charge. The valence-band top is the perfect cell's highest level, moved by r²SCAN's step from its k-point to the true top, and the gap of 0.8 eV is HSE06's by our DFT code. These values leave out spin–orbit coupling, which hardly changes the ground state's gap.", "An electron that might trap itself beside it wasn't sought. Only the nearest neighbours are listed, so longer bonds may be left out.", "The remaining notes are on the crystal's structure and ground state.", "r²SCAN+rVV10 puts Cu's and Ag's filled d levels too high, so such a compound's gap is typically 0.6 to 1.1 eV too narrow, and can close."], "caution": "Some of these results are doubtful; see the notes after them.", "structure": {"cell": {"a": 12.493, "b": 7.324, "c": 6.826}, "sites": [["Ag", "8b", 0.1465, 0.1598, 0], ["Sn", "4a", 0, 0.3315, 0.4779], ["Se", "8b", 0.1699, 0.178, 0.3801], ["S", "4a", 0, 0.3517, 0.8466]], "relaxed_in": "r²SCAN+rVV10", "starting_structure": "a calculated one from the Alexandria database"}, "values": {"host_band_gap_eV": 0.81, "stable_charges": [0], "transition_levels": []}, "ground_state": {"method": "r²SCAN+rVV10", "program": "our DFT code", "energy_above_hull_meV_per_atom": 39, "magnetic_order": "none"}, "notes_on_the_results": {"notes": ["Charges from +2 to −2 were calculated, in a supercell of 48 atoms whose images lie 10.0 Å apart. There, at one mean-value k-point, away from Γ, VASP relaxed 17 defect structures with PBEsol, and then, with r²SCAN+rVV10, the best at each charge that the defect held. A relaxation stops, often at its first step in the second functional, once it is predicted to gain under 4 meV more in the first or 8 meV in the second, and that gain is counted. One that runs out of steps may have up to 50 meV left. The size correction (after Kumagai and Oba) uses a static permittivity of 10.4 to 13.2 by axis, from our DFT code's perturbation theory with r²SCAN. That functional gives this crystal a direct gap of only 0.35 eV, so the permittivity is a rough one, from a coarse k-mesh that avoids the points of high symmetry.", "The defect is neutral at every Fermi level, with no level found in the gap. No positive state was found to be stable in the gap. No negative state was found to be stable in the gap.", "Counting from the valence-band top, the study from r²SCAN+rVV10's energies, in the same gap, has no level in the gap.", "At a charge of 0, it has 1 Sn at 2.38 Å and 3 Ag at 2.50 to 2.60 Å, where Se had 1 Sn at 2.49 Å and 3 Ag at 2.61 to 2.71 Å.", "At a charge of −2 at least one starting structure didn't settle, or rearranged the whole cell, and is left out."]}, "run_times": {"this_property": ["Our DFT code, r²SCAN single point, 2 runs (12 atoms): 26 s (36 k-points) and 39 s (120 k-points) on 4 vCPUs (Intel Xeon).", "Our DFT code, r²SCAN single point with band energies (12 atoms, 72 k-points, bands at 84 k-points): 13 s on 16 vCPUs (AMD EPYC).", "Our DFT code, r²SCAN single point with band energies, 2 runs (12 atoms): 22 s (64 k-points, bands at 4 k-points) and 36 s (72 k-points, bands at 8 k-points) on 4 vCPUs.", "Our DFT code, HSE06 single point with band energies, 2 runs (12 atoms, 60 k-points): 3.0 min (bands at 1 k-point) and 5.2 min (bands at 5 k-points) on 16 vCPUs (AMD EPYC).", "Our DFT code, HSE06 single point (12 atoms, 60 k-points): 1.9 min on 16 vCPUs (AMD EPYC).", "Our DFT code, r²SCAN DFPT permittivity and Born charges with their ground state (12 atoms, 36 k-points): 4.1 min on 16 vCPUs (AMD EPYC).", "Our DFT code, r²SCAN DFPT Γ-point phonons with their ground state (12 atoms, 36 k-points): 16 min on 16 vCPUs (AMD EPYC).", "pydefect, finite-size charge corrections, 15 runs: 2 to 4 s each on 4 vCPUs (Intel Xeon), summing to 37 s.", "Its runs, timed or not, include those on the perfect crystal, and the semilocal search for the defect's structures."]}}